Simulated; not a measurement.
{"formula": "La3MgAl8", "space_group": "R3m", "property": "Bader charges", "method": {"name": "r²SCAN, with Bader's analysis of the density", "program": "our DFT code", "known_error": "In our tests on over 100 crystals, our DFT code's and VASP's mean charges of an element differed by 0.01 e in the median, and by about 0.3 e at most, in perchlorates, where our DFT code's match a calculation with all the electrons."}, "notes": ["Sites are numbered by element in the order of the structure's list, and are given only where an element's atoms differ by 0.05 e or more.", "A Bader charge is not an oxidation state: in a salt it's usually smaller, and in an alloy it also counts how the atoms share the space.", "Our own script averages the atoms' charges, and gives any maximum of the density on a bond between two like atoms of a non-metal or metalloid to those atoms.", "Electrons between the atoms, as in an electride, count as an atom's unless the density has a maximum there."], "values": {"mean_charges_e": {"La": 1.07, "Mg": 1.45, "Al": -0.58}, "charges_of_unlike_sites_e": {"Al1": -0.74, "Al2": -0.51, "Al3": -0.53, "Al4": -0.6}, "mean_basin_volumes_Å3": {"La": 23.5, "Mg": 8.4, "Al": 22.5}}, "structure": {"cell": {"a": 5.668, "c": 27.922}, "sites": [["La", "3a", 0, 0, 0], ["La", "3a", 0, 0, 0.1279], ["La", "3a", 0, 0, 0.5037], ["Mg", "3a", 0, 0, 0.6259], ["Al", "3a", 0, 0, 0.3139], ["Al", "3a", 0, 0, 0.8144], ["Al", "9b", 0.1667, 0.8333, 0.3961], ["Al", "9b", 0.1672, 0.8328, 0.8984]], "relaxed_in": "r²SCAN", "starting_structure": "a calculated one from the Alexandria database"}, "ground_state": {"method": "r²SCAN", "program": "our DFT code", "energy_above_hull_meV_per_atom": 62, "magnetic_order": "none"}, "run_times": {"this_property": ["Our DFT code, r²SCAN single point with Bader charges (12 atoms, 392 k-points): 31 s on 4 vCPUs (AMD EPYC)."]}}